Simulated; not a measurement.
{"formula": "Rb2LaCeS4", "space_group": "P2/m", "property": "band gap", "method": {"name": "HSE06, without phonons or spin–orbit coupling", "program": "dft", "known_error": "We have no test on such magnets, and in our tests on 44 magnetic insulators of 3d metals HSE06 missed the measured gap by 0.7 eV on average."}, "notes": ["Coordinates of k are in the reciprocal axes of the conventional cell.", "The remaining notes are on the crystal's structure and ground state.", "r²SCAN leaves the 4f electron of trivalent Ce at the Fermi level, which can make an insulator a metal. A partly filled 4f shell has several states in r²SCAN, and a calculation can end in one that is up to 0.1 eV per atom above the lowest.", "r²SCAN+rVV10 can choose the wrong magnetic order, or give one to a crystal that really has none."], "caution": "The crystal's structure or ground state is in some doubt; see the notes after the results.", "values": {"band_gap_eV": 3.02, "gap_type": "direct", "valence_top_at": "zone-boundary point k = (0.5, 0.5, −0.5)", "conduction_bottom_at": "zone-boundary point k = (0.5, 0.5, −0.5)", "least_direct_gap_eV": 3.02}, "structure": {"cell": {"a": 7.394, "b": 4.271, "c": 7.984, "beta": 108}, "sites": [["Rb", "1a", 0, 0, 0], ["Rb", "1e", 0.5, 0.5, 0], ["La", "1f", 0, 0.5, 0.5], ["Ce", "1g", 0.5, 0, 0.5], ["S", "2m", 0.236, 0, 0.7006], ["S", "2n", 0.2692, 0.5, 0.3003]], "relaxed_in": "r²SCAN+rVV10", "starting_structure": "a calculated one from the Alexandria database"}, "ground_state": {"method": "r²SCAN+rVV10", "program": "dft", "energy_above_hull_meV_per_atom": 0, "band_gap_eV": 0.86, "magnetic_order": "ferromagnetic", "kind_of_order_is_decided_in_this_method": false}, "notes_on_the_results": {"notes": ["Both edges belong to the majority spin.", "The valence bands are as high at the zone-boundary point k = (0, 0.5, 0), to within 0.01 eV.", "The remaining notes are on the crystal's structure and ground state.", "The magnetic order is undecided, since the lowest states are too close to rank with confidence."]}, "run_times": {"this_property": ["HSE06 single point with band energies (8 atoms, 45 k-points, bands at 7 k-points, spin-polarised): 2.5 min on 16 vCPUs (AMD EPYC)."]}}